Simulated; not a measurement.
{"formula": "HgCd2S3", "space_group": "Cc", "property": "spontaneous polarisation and its reversal", "method": {"name": "r²SCAN+rVV10, with a search for a non-polar structure from which the Berry phase could be followed, at 0 K", "program": "The DFT code, with our own scripts for that search", "known_error": "The error of these figures isn't known, since our tests against measurement counted no such run."}, "notes": ["Of six far references that were found, DFT was given only the two that a learned potential, PET-OMat, chose after relaxing each itself. No value here is the potential's.", "The search can miss a real ferroelectric, as in our tests it did NaNO₂, which reverses by turning its groups.", "The values leave out spin–orbit coupling.", "The remaining notes are on the crystal's structure and ground state.", "Without spin–orbit coupling, a narrow gap in r²SCAN+rVV10 of a compound of Sb, Te, Hg or Tl can be too wide as well as too narrow."], "caution": "Some of these results are doubtful; see the notes after them.", "values": {"spontaneous_polarisation_μC_per_cm2": null, "switching_barrier_upper_bound_meV_per_atom": null, "polar_well_depth_upper_bound_meV_per_atom": null, "ideal_switching_field_upper_bound_MV_per_cm": null}, "structure": {"cell": {"a": 7.182, "b": 12.436, "c": 7.188, "beta": 109.53}, "sites": [["Hg", "4a", 0, 0.0841, 0], ["Cd", "4a", 0.0001, 0.25, 0.5002], ["Cd", "4a", 0.4985, 0.0829, 0.5002], ["S", "4a", 0.3729, 0.4159, 0.123], ["S", "4a", 0.3739, 0.2483, 0.6266], ["S", "4a", 0.3774, 0.0837, 0.1266]], "relaxed_in": "r²SCAN+rVV10", "starting_structure": "a calculated one from the Alexandria database"}, "ground_state": {"method": "r²SCAN+rVV10", "program": "dft", "energy_above_hull_meV_per_atom": 18, "magnetic_order": "none"}, "notes_on_the_results": {"notes": ["This run failed a check, so its figures are only in these notes, as calculated, and aren't given as values. The non-polar structure that was found is so distant that, without a firm path to it, it says little of the polar well.", "No polarisation or barrier is given. The reference is a non-polar structure halfway to the reversed crystal, but it has no gap, or one under 0.15 eV, in r²SCAN+rVV10 (whose gaps are usually too narrow). Each atom is taken straight to a nearby place of its kind in the reversed copy, so routes on which a group turns far, and most on which layers slide, aren't tried.", "Relaxed with its symmetry held, the reference has space group C2/c, and came out 68.7 meV per atom above the crystal.", "With its own axes and origin, it has a = 6.7 Å, b = 11.536 Å, c = 6.702 Å and beta = 110°, with Hg at 4e (0, 0.5832, 0.25), Cd at 4e (0, 0.2506, 0.25), Cd at 4e (0, 0.9172, 0.25), S at 4c (0.25, 0.25, 0) and S at 8f (0.2453, 0.0847, 0.5063).", "The search found only far references, which take a large shear, or a shift of over 1.2 Å for some atom or 0.56 Å as a root mean square. A real crystal may well not switch by so long a route."]}, "run_times": {"this_property": ["The learned potential PET-OMat, screening of polarisation-switching paths (12 atoms, 6 paths): 24 s on 4 vCPUs (Intel Xeon).", "r²SCAN+rVV10 relaxation, 4 runs (12 atoms): from 11 s (80 k-points, 2 steps) to 38 s (4×4×4 k-mesh, 19 steps) on 16 vCPUs (AMD EPYC), summing to 85 s.", "r²SCAN+rVV10 single point, 2 runs (12 atoms): 16 s (140 k-points) and 17 s (448 k-points) on 16 vCPUs (AMD EPYC).", "Together these used 33 vCPU-minutes."]}}